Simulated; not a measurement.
{"formula": "Mn3Ni2RhAs3", "space_group": "Amm2", "property": "magnetic moments under pressure", "method": {"name": "r²SCAN, from cells of slightly less and more volume with the shape and atoms relaxed, at 0 K", "program": "dft", "known_error": "In our tests of r²SCAN on three strongly magnetic metals, the net moment's fall with pressure was within 12% of the measured one in two of them, but three times too small in YFe₂, and in 29 crystals whose d ln m/d ln V was 1 or more, another meta-GGA found no magnetic order in half, and typically differed by a factor of two in the rest."}, "notes": ["r²SCAN can give V, Cr or Mn moments that are too large, or that the real metal lacks, and may then make it far too soft. In one test, on ten metals in which a third or more of the atoms were of those elements and had at least 1 μB, three bulk moduli were 24 to 43% below the measured ones, and the rest within 18%.", "The remaining notes are on the crystal's structure and ground state.", "r²SCAN can give a metal moments that are too large, or that the real one lacks, and can choose the wrong order.", "r²SCAN's large moments on Mn made several metals' volumes over 5% too large in our tests."], "caution": "The crystal's structure or ground state is in some doubt; see the notes after the results.", "structure": {"cell": {"a": 3.728, "b": 10.681, "c": 6.378}, "sites": [["Mn", "2a", 0, 0, 0], ["Mn", "4d", 0, 0.2022, 0.3719], ["Ni", "4e", 0.5, 0.1256, 0.7099], ["Rh", "2b", 0.5, 0, 0.3348], ["As", "2a", 0, 0, 0.601], ["As", "4e", 0.5, 0.1693, 0.0709]], "relaxed_in": "r²SCAN", "starting_structure": "a calculated one, made by putting other elements into a structure from the Materials Project or the Crystallography Open Database and relaxing it with the learned potential PET-OMat"}, "values": {"log_moment_slope_with_log_volume": 0.59, "hydrostatic_bulk_modulus_GPa": 129}, "ground_state": {"method": "r²SCAN", "program": "dft", "energy_above_hull_meV_per_atom": 14, "magnetic_order": "antiferromagnetic"}, "notes_on_the_results": {"notes": ["With 2% less and more volume (steps of 0.02 in ln V), and the shape and atoms relaxed, in the same magnetic order, the pressure changes by +2.70 and −2.46 GPa, which is a bulk modulus of 129 GPa. Each 1% of volume changes a by 0.38%, b by 0.36% and c by 0.26%.", "The integral of the spin density's size, which is 1.44 μB per atom, changes by −1.21% when squeezed and by +1.14% when stretched, so d ln m/d ln V is 0.59.", "The remaining notes are on the crystal's structure and ground state.", "Against the structure on which the magnetic orders were first compared, the lowest one's relaxation strains the crystal by up to 1.1% and shifts atoms by up to 0.05 Å."]}, "run_times": {"this_property": ["r²SCAN relaxation in a fixed cell, 6 runs (18 atoms, 360 k-points, spin-polarised): from 75 s (4 steps) to 4.0 min (3 steps) on 16 vCPUs, summing to 16 min."]}}